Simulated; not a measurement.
{"formula": "Mg4Ir2SnSi", "space_group": "P-6m2", "property": "Mössbauer parameters", "of": {"nucleus": "119Sn"}, "method": {"name": "r²SCAN", "program": "dft", "known_error": "In our tests its isomer shifts missed 27 measured ones by 0.12 mm/s on average, and its splittings were typically a quarter off, and too large for tin(II)."}, "notes": ["The parameters are for atoms at rest. Velocities are for the γ ray of 23.87 keV. The splitting has the sign of eQVzz, for the excited level's tabulated quadrupole moment Q of −132 mb (Stone, IAEA, INDC(NDS)-0833, 2021).", "The isomer shift is against CaSnO₃ or SnO₂, from the density at the nucleus by a straight line that is fitted to the measured shifts of 27 sites. How well it ranks similar crystals hasn't been tested.", "Spin–orbit coupling is left out, which can move the gradients at and beside Ir and Sn. In our tests it moved some heavy elements' by next to nothing, and Bi's in Bi₂Se₃ by over half."], "values": {"sites": {"Sn": {"isomer_shift_mm_per_s": 1.6, "quadrupole_splitting_mm_per_s": -2.59, "Vzz_1e21_V_per_m2": 31.2, "asymmetry": 0, "Vzz_axis": "along c"}}}, "structure": {"cell": {"a": 4.368, "c": 8.705}, "sites": [["Mg", "2g", 0, 0, 0.335], ["Mg", "2h", "1/3", "2/3", 0.1761], ["Ir", "1a", 0, 0, 0], ["Ir", "1d", "1/3", "2/3", 0.5], ["Sn", "1e", "2/3", "1/3", 0], ["Si", "1f", "2/3", "1/3", 0.5]], "relaxed_in": "r²SCAN", "starting_structure": "a calculated one from the Open Quantum Materials Database"}, "ground_state": {"method": "r²SCAN", "program": "dft", "energy_above_hull_meV_per_atom": 64, "magnetic_order": "none"}, "notes_on_the_results": {"notes": ["By Löwdin's projections, Sn's valence shell holds 1.53 s and 3.49 p electrons, of which the p orbital along the axis of Vzz holds 1.08 electrons, and the two across it 1.21 each on average. These counts move charge from anions to cations, so they compare only between sites with like neighbours, and to about 0.03 electron. In our tests an imbalance of under 0.2 electron followed the gradient poorly. In a few test crystals an s electron was worth about +3.6 mm/s of shift, and a p electron −0.4."]}, "run_times": {"this_property": ["r²SCAN single point with electric field gradients (8 atoms, 3,610 k-points): 15 s on 16 vCPUs (AMD EPYC).", "r²SCAN single point with electric field gradients (8 atoms, 1,800 k-points): 32 s on 4 vCPUs (AMD EPYC).", "r²SCAN single point (8 atoms, 726 k-points): 24 s on 4 vCPUs (AMD EPYC).", "Together these used 7.7 vCPU-minutes."]}}